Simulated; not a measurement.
{"formula": "Fe2Co2NiIrAl2", "space_group": "P-4m2", "property": "Bader charges", "method": {"name": "r²SCAN, with Bader's analysis of the density", "program": "our DFT code", "known_error": "In our tests on over 100 crystals, our DFT code's and VASP's mean charges of an element differed by 0.01 e in the median, and by about 0.3 e at most, in perchlorates, where our DFT code's match a calculation with all the electrons."}, "notes": ["Sites are numbered by element in the order of the structure's list, and are given only where an element's atoms differ by 0.05 e or more.", "A Bader charge is not an oxidation state: in a salt it's usually smaller, and in an alloy it also counts how the atoms share the space.", "Our own script averages the atoms' charges, and gives any maximum of the density on a bond between two like atoms of a non-metal or metalloid to those atoms.", "Electrons between the atoms, as in an electride, count as an atom's unless the density has a maximum there.", "The values leave out spin–orbit coupling.", "The remaining notes are on the crystal's structure and ground state.", "r²SCAN puts the magnetic metals Cr, Fe and Co too low in energy beside many of their compounds, so one that has been made can seem unstable, most of all where that element is among its competing phases.", "r²SCAN can give a metal moments that are too large, or that the real one lacks, and can choose the wrong order."], "structure": {"cell": {"a": 4.105, "c": 5.802}, "sites": [["Fe", "2g", 0, 0.5, 0.2416], ["Co", "1a", 0, 0, 0], ["Co", "1c", 0.5, 0.5, 0.5], ["Ni", "1b", 0.5, 0.5, 0], ["Ir", "1d", 0, 0, 0.5], ["Al", "2g", 0, 0.5, 0.7557]], "relaxed_in": "r²SCAN", "starting_structure": "a calculated one from the Open Quantum Materials Database"}, "values": {"mean_charges_e": {"Fe": 0.46, "Co": -0.61, "Ni": -1.19, "Ir": -2.44, "Al": 1.96}, "charges_of_unlike_sites_e": {"Co1": -0.76, "Co2": -0.45}, "mean_basin_volumes_Å3": {"Fe": 10.6, "Co": 13.7, "Ni": 15.5, "Ir": 22.8, "Al": 5.4}}, "ground_state": {"method": "r²SCAN", "program": "our DFT code", "energy_above_hull_meV_per_atom": 79, "magnetic_order": "ferromagnetic"}, "run_times": {"this_property": ["Our DFT code, r²SCAN single point with Bader charges (8 atoms, 864 k-points, spin-polarised): 2.1 min on 4 vCPUs (Intel Xeon)."]}}